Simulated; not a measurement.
{"fragment": "H", "formula": "H", "covered_by": "O*, 18 in the cell, or 14.5 a nm²", "face": "tetragonal WSi₂(112)", "about": "Part of a network of reactions for the thermal atomic layer deposition of WSi2 on itself. The slab was cut from the crystal at rev-vdW-DF2's lattice (a = 3.226, c = 7.858 Å), and is 8.4 Å thick, with its lowest 57% of atoms held and Si outermost. In rev-vdW-DF2 it had the lowest surface energy of 19 endings of 9 low-index faces that aren't polar, each in its smallest cell, at chemical potentials midway between those of the film's equilibria with its two neighbouring solids. In rev-vdW-DF2's tests of this slab with Cl, CO and an adatom, a finer k-mesh than the energies' moved an energy of adsorption by up to 0.005 eV (0.3%), a wider cell (where the site was the same) by 0.04 eV (2.4%), and more held layers by 0.09 eV (5.5%), where the percentages are of those energies' mean size. Its outer atoms shift off their symmetric places, in patterns that lie within 0.02 eV a cell of one another. The film is taken to be this form of the crystal, though it may grow in another, or be amorphous.", "method": "Plane-wave PAW DFT in our DFT code. rev-vdW-DF2 made the structures and vibrations, from starts that learned potentials proposed, and r²SCAN+rVV10, optB88-vdW and RPBE are single points on those structures. optB88-vdW is close kin to rev-vdW-DF2, so their agreement shows little. RPBE has no dispersion, so it binds large fragments too weakly, to the slab and to each other. A star marks what is adsorbed. Energies are electronic, with no zero-point energy unless they say so. PET-MAD ran with D3 dispersion. The slab is W24Si60, with its lowest 48 atoms held, in a cell of 1.24 nm² by 22.5 Å, with a dipole correction. Its k-mesh is 2×2 shifted for structures and 3×3 for energies, which are extrapolated from a Gaussian smearing of 0.2 eV. Each energy had a search for lower electronic states. rev-vdW-DF2's also tested for a magnet, and the other methods have spin only where it found one. In a bond or a structure the slab's atoms are marked (s) and the layer's (l), and z is from the slab's highest atom under the layer alone. Atoms count as bonded within 1.22 times the sum of their covalent radii plus 0.1 Å, and hollows of different stacking aren't told apart. Wavenumbers are with the slab held still, so by the reduced mass the stretch of a bond to one of its atoms is too low, by up to about half where that atom is much the lighter. The layer is held still too, so the stretch of a heavy atom's bond to one of its light atoms can be several times too low. The layer's copies are spectators, and whatever the equation names is added to them. Every structure has that same count, which stay whole on the slab but are arranged anew, and its energy is taken against the layer alone, as its own search arranged it, which needn't be the lowest way. What is added can squeeze the spectators into the rest of a small cell, which can cost more than on a wide face at this coverage. Only a metal atom that is added, bare or in a complex, may bond to spectators, and not if one of its ligands is their like. Any other bond to one counts as another species, and so as another step. Whether such a layer would form, or last at a process's temperature, isn't tested here.", "the_layer_alone_in_rev-vdW-DF2": {"copies_by_their_bonds": {"O to 2 Si": 12, "O to 1 Si and 1 W": 3, "O to 2 Si and 1 W": 3}, "copies_under_a_slab_atom": 3, "it_rebuilds_the_face": "It moves atoms of the slab by up to about 1.5 Å."}, "known_errors": ["Against 9 binding energies of H, O and small molecules on Ru, Rh and Ir, derived from measurements, the mean absolute error was 0.33 eV (29% of the mean size) in rev-vdW-DF2, 0.49 (43%) in r²SCAN+rVV10, 0.33 (29%) in optB88-vdW and 0.29 (25%) in RPBE. In rev-vdW-DF2, all of them were too strong. RPBE's error is mostly that of NH₃ and two alkanes, which it binds too weakly or not at all. In rev-vdW-DF2, 7 differences between them of over 0.2 eV (0.61 on average) were 25% off, and 100% had the right sign. So rev-vdW-DF2 missed our pass mark (0.2 eV and 25%, with differences under 50% off and 85% right in sign). Trends between faces are barely tested. No measured case had a halogen, a precursor or a large ligand, or was on Mo or a compound.", "That check is of clean faces. Among spectators only two values were checked, water's binding among O on Ru and CO's barrier to burning among O on Rh (with 0.44 of a layer, against the measured 0.5), and the mean absolute error was 0.18 eV (20% of the mean size) in rev-vdW-DF2, 0.33 (37%) in r²SCAN+rVV10, 0.18 (21%) in optB88-vdW and 0.27 (30%) in RPBE. These are too few for a pass.", "A lower arrangement may exist. A fragment that is no step's reactant has seldom had such a start.", "Of 161 random states and tops on covered faces, a search twice as long from another seed found one lower by over 0.1 eV for 29 (18%), by 1.12 eV at most, and only a higher one for 25. It found one for 1 of the 2 that had none.", "In 14 random cases with no spin in the narrower cells, VASP's r²SCAN+rVV10 gave the saddles' heights over their two ends within 0.008 eV of this program's on average (1.0% of their mean size), and 0.04 eV at worst."], "search": "The learned potential PET-MAD relaxed 124 starts, and then 64 changes to the lowest. Some were set aside, as one of the slab's atoms left its site (25 starts); it bonded to a spectator (12 starts). Another learned potential relaxed the lowest again. DFT relaxed 4 of the proposed structures.", "reaction": "0.5 H2(g) → H*", "its_energy_eV": {"covered": {"rev-vdW-DF2": -0.46, "r²SCAN+rVV10": -0.66, "optB88-vdW": -0.36, "RPBE": -0.37, "range": "0.30 eV, 65% of their mean size (0.30 eV without RPBE)", "signs": "agree"}, "clean": {"rev-vdW-DF2": -0.57, "r²SCAN+rVV10": -0.68, "optB88-vdW": -0.58, "RPBE": -0.52}}, "rise_from_the_clean_face_eV": {"rev-vdW-DF2": 0.12, "r²SCAN+rVV10": 0.03, "optB88-vdW": 0.22, "RPBE": 0.16, "range": "0.19 eV, 143% of their mean size (0.19 eV without RPBE)", "signs": "too near zero to tell"}, "in_rev-vdW-DF2": {"bonded": "H to 1 W", "bonded_on_the_clean_face": "H to 1 Si", "bonds_to_the_slab_Å": {"H1–W(s)": [1.75]}, "bader_charge_e": -0.31, "work_function_eV": {"the_layer_alone": 6.18, "with_it": 6.17}, "wavenumbers_cm-1": "386 627 1845", "to_the_nearest_spectators_Å": ["H1–O(l) 2.26", "H1–O(l) 2.72", "H1–O(l) 3.00"], "structure_Å": "H1 0.00 0.00 -0.38; W(s) -0.65 0.75 -1.83; O(l) 1.91 0.55 0.69; O(l) -0.24 2.28 1.08; O(l) -1.64 -2.51 -0.24"}, "notes_on_the_results": {"doubts": ["H*, with the layer, moves an atom of the slab by about 1.62 Å, so it doesn't simply lie on the face as that was cut."]}, "run_times": ["a search for a fragment's layers with the learned potential PET-MAD (113 atoms): 4,256 s on 16 vCPUs (AMD EPYC).", "anneals by molecular dynamics, and relaxations with a learned potential, and not DFT (102 atoms): 132 s on one shared H100.", "relaxations with a learned potential, and not DFT, 2 runs (102 to 103 atoms): 2 to 3 s each on one shared H100.", "rev-vdW-DF2 relaxation of a slab in our DFT code, 8 runs (102 to 103 atoms): 56 to 213 s each on 16 vCPUs (AMD EPYC, Intel Xeon).", "rev-vdW-DF2 single point on a slab in our DFT code, with a search for lower electronic states, 6 runs (102 to 103 atoms): 21 to 705 s each on 16 vCPUs (AMD EPYC, Intel Xeon).", "a search for a fragment's poses with the learned potential PET-MAD (85 atoms): 98 s on 16 vCPUs (AMD EPYC).", "a search for a fragment's poses among spectators with the learned potential PET-MAD (103 atoms): 1,023 s on 16 vCPUs (AMD EPYC).", "r²SCAN+rVV10 single point on a slab in our DFT code, with a search for lower electronic states, 3 runs (102 to 103 atoms): 183 to 234 s each on 16 vCPUs (Intel Xeon).", "optB88-vdW single point on a slab in our DFT code, with a search for lower electronic states, 3 runs (102 to 103 atoms): 54 to 84 s each on 16 vCPUs (AMD EPYC, Intel Xeon).", "RPBE single point on a slab in our DFT code, with a search for lower electronic states, 3 runs (102 to 103 atoms): 41 to 95 s each on 16 vCPUs (AMD EPYC, Intel Xeon).", "rev-vdW-DF2 force constants of an adsorbate by finite differences in our DFT code (103 atoms): 79 s on 16 vCPUs (AMD EPYC)."]}